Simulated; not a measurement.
{"formula": "MgGa4Al", "space_group": "P-6m2", "property": "Bader charges", "method": {"name": "r²SCAN, with Bader's analysis of the density", "program": "our DFT code", "known_error": "In our tests on over 100 crystals, our DFT code's and VASP's mean charges of an element differed by 0.01 e in the median, and by about 0.3 e at most, in perchlorates, where our DFT code's match a calculation with all the electrons."}, "notes": ["Sites are numbered by element in the order of the structure's list, and are given only where an element's atoms differ by 0.05 e or more.", "A Bader charge is not an oxidation state: in a salt it's usually smaller, and in an alloy it also counts how the atoms share the space.", "Our own script averages the atoms' charges, and gives any maximum of the density on a bond between two like atoms of a non-metal or metalloid to those atoms.", "Electrons between the atoms, as in an electride, count as an atom's unless the density has a maximum there."], "values": {"mean_charges_e": {"Mg": 1.56, "Ga": -0.58, "Al": 0.74}, "charges_of_unlike_sites_e": {"Ga1": -0.66, "Ga2": -0.49}, "mean_basin_volumes_Å3": {"Mg": 6.9, "Ga": 21.8, "Al": 15.5}}, "structure": {"cell": {"a": 4.296, "c": 6.859}, "sites": [["Mg", "1a", 0, 0, 0], ["Ga", "2h", "1/3", "2/3", 0.1977], ["Ga", "2i", "2/3", "1/3", 0.3084], ["Al", "1b", 0, 0, 0.5]], "relaxed_in": "r²SCAN", "starting_structure": "a calculated one from the Open Quantum Materials Database"}, "ground_state": {"method": "r²SCAN", "program": "our DFT code", "energy_above_hull_meV_per_atom": 87, "magnetic_order": "none"}, "run_times": {"this_property": ["Our DFT code, r²SCAN single point with Bader charges (6 atoms, 1,008 k-points): 26 s on 4 vCPUs (Intel Xeon)."]}}